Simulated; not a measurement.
{"material": "amorphous Si₃N₄ on InAs", "family": "amorphous insulators on silicon, germanium and other cubic channels", "design": {"channel": "InAs", "host": "Si", "guest": null, "share": 0.1, "nitrogen": 1}, "what": "one periodic stack of amorphous Si₃N₄ and InAs(001), with two interfaces", "formula": "In48As40N124Si87", "method": "A stack is periodic, with two abrupt interfaces on InAs(001), and has no native oxide, interlayer, hydrogen or fixed charge. Both of the channel's faces end in In. The insulator has just enough extra anions to take the electrons of the faces' cut bonds. The insulator was melted and quenched between the faces by the learned potential PET-MAD, with every mass set to 25 u, under restraints that keep the channel whole, its back bonds free of anions, the anions apart and the film unpolarised. Then r²SCAN relaxed it for up to about eight steps at one k-point, with the channel's inner planes held, and lined up the two sides by the potentials at their atoms. The insulator's edges are medians over 4 cells of the glass alone, which PET-MAD quenched and r²SCAN relaxed. They are from PBE0 with 1/ε∞ of exact exchange, in one snapshot of PET-MAD's zero-point and 300 K vibrations. The channel's edges are HSE06's at r²SCAN's lattice, with the valence edge raised as spin–orbit coupling raises r²SCAN's. The code is our DFT code, but for the channel's lattice and spin–orbit shift and the glass's ε∞, which are VASP's.", "check_against_measurements": {"summary": "This method failed its check, against internal photoemission from one group on 12 channels and photoemission from seven groups on silicon. Between channels, a change in the insulator's conduction edge over the channel's valence edge was 0.68 eV off (root mean square), where 0.5 was allowed and predicting no change gives 0.70. A change of insulator was 0.69 eV off for electrons, against 0.64, and 0.87 for holes, against 0.92. Without silica, both were about twice as far off as predicting no change. Against internal photoemission, the conduction edges of insulators other than silica lay 0.5 eV too low on silicon, on average, and 0.5 eV too high on germanium. Barriers for holes were 0.7 eV too high on average, and Al₂O₃'s and HfO₂'s on silicon 0.9 to 2.3 eV too high. Nine of the alloy channels weren't compared, SiGe among them. The channel's gap, which the barrier for electrons subtracts, is unchecked, as are the density, the permittivity and the bonds.", "properties": {}}, "caveats": ["The potential feels no long-range field, and it sets where the ions near the interface end up, and so the interface's dipole. Melting eight pairs again in r²SCAN moved their mean barriers by up to 0.7 eV, and the standard errors leave that out.", "A stack has a gap if r²SCAN gives it over 0.3 eV at its one k-point. The others are averaged in, and the mean is unsound if they are the majority.", "By our own rule, a cell is partly crystallised if its cations' strongest Bragg peak is over half a perfect crystal's. Glassy ones have 0.15 to 0.4 of it, and some lie between.", "The hybrid's gaps of these glasses can miss those of real films by about 2 eV either way. Silica's is 9.9 eV against a measured 8.9 (Afanas'ev and Stesmans, 2000)."], "this_stack": {"electron_barrier_ev": 3.277, "hole_barrier_ev": 1.142, "r2scan_gap_at_one_k_point_ev": 0.836}, "mean_of_all_stacks": {"electron_barrier_ev": 3.179, "hole_barrier_ev": 1.24, "percent_with_a_gap": 50.0}, "partly_crystallised": false, "strongest_bragg_peak_of_the_cations": 0.134, "mean_atom_of_the_channel_faces": {"bonds_to_insulator_anions": 1.812, "bonds_to_insulator_cations": 0.312, "bonds_along_the_face": 0.125, "share_with_under_four_bonds": 0.188}, "largest_force_left_ev_angstrom": 0.09, "quench_ps": 14.1, "structure_from_learned_potential": {"lattice_angstrom": [[12.219, 0.0, 0.0], [0.0, 12.219, 0.0], [0.0, 0.0, 33.78]], "sites_fractional": [["In", 0.8984, 0.0363, 0.4825], ["In", 0.2402, 0.2352, 0.4292], ["In", 0.0583, 0.5298, 0.4616], ["In", 0.2442, 0.7536, 0.4369], ["In", 0.467, 0.9555, 0.4422], ["In", 0.7353, 0.2929, 0.4746], ["In", 0.5214, 0.5696, 0.4576], ["In", 0.7774, 0.7514, 0.4542], ["As", 0.1232, 0.3914, 0.4031], ["As", 0.3828, 0.1124, 0.3977], ["As", 0.0992, 0.8907, 0.4098], ["As", 0.3843, 0.6286, 0.4018], ["As", 0.6157, 0.3935, 0.4179], ["As", 0.853, 0.1533, 0.42], ["As", 0.6355, 0.8628, 0.4073], ["As", 0.9031, 0.6203, 0.4121], ["In", 0.9948, 0.2493, 0.3636], ["In", 0.2359, 0.9857, 0.3606], ["In", 0.0054, 0.7544, 0.362], ["In", 0.2564, 0.5038, 0.3585], ["In", 0.5106, 0.2602, 0.3629], ["In", 0.7512, 0.0056, 0.3652], ["In", 0.5078, 0.7544, 0.3585], ["In", 0.7553, 0.4999, 0.3671], ["As", 0.125, 0.125, 0.3165], ["As", 0.375, 0.375, 0.3165], ["As", 0.125, 0.625, 0.3165], ["As", 0.375, 0.875, 0.3165], ["As", 0.625, 0.125, 0.3165], ["As", 0.875, 0.375, 0.3165], ["As", 0.625, 0.625, 0.3165], ["As", 0.875, 0.875, 0.3165], ["In", 0.0, 0.0, 0.2713], ["In", 0.25, 0.25, 0.2713], ["In", 0.0, 0.5, 0.2713], ["In", 0.25, 0.75, 0.2713], ["In", 0.5, 0.0, 0.2713], ["In", 0.75, 0.25, 0.2713], ["In", 0.5, 0.5, 0.2713], ["In", 0.75, 0.75, 0.2713], ["As", 0.125, 0.375, 0.2261], ["As", 0.375, 0.125, 0.2261], ["As", 0.125, 0.875, 0.2261], ["As", 0.375, 0.625, 0.2261], ["As", 0.625, 0.375, 0.2261], ["As", 0.875, 0.125, 0.2261], ["As", 0.625, 0.875, 0.2261], ["As", 0.875, 0.625, 0.2261], ["In", 0.0, 0.25, 0.1809], ["In", 0.25, 0.0, 0.1809], ["In", 0.0, 0.75, 0.1809], ["In", 0.25, 0.5, 0.1809], ["In", 0.5, 0.25, 0.1809], ["In", 0.75, 0.0, 0.1809], ["In", 0.5, 0.75, 0.1809], ["In", 0.75, 0.5, 0.1809], ["As", 0.125, 0.125, 0.1356], ["As", 0.375, 0.375, 0.1356], ["As", 0.125, 0.625, 0.1356], ["As", 0.375, 0.875, 0.1356], ["As", 0.625, 0.125, 0.1356], ["As", 0.875, 0.375, 0.1356], ["As", 0.625, 0.625, 0.1356], ["As", 0.875, 0.875, 0.1356], ["In", 0.9893, 0.0089, 0.0901], ["In", 0.2504, 0.249, 0.092], ["In", 0.9919, 0.5057, 0.0915], ["In", 0.2472, 0.7509, 0.0928], ["In", 0.4984, 0.0037, 0.0939], ["In", 0.7565, 0.2498, 0.0869], ["In", 0.5072, 0.496, 0.0919], ["In", 0.7599, 0.7449, 0.0883], ["As", 0.122, 0.3795, 0.0482], ["As", 0.3801, 0.1271, 0.0485], ["As", 0.1231, 0.8803, 0.0485], ["As", 0.3906, 0.6402, 0.0503], ["As", 0.6372, 0.3897, 0.0413], ["As", 0.8673, 0.1172, 0.0332], ["As", 0.6439, 0.904, 0.0524], ["As", 0.8787, 0.6169, 0.0406], ["In", 0.0356, 0.2247, 0.0039], ["In", 0.2898, 0.9616, 0.0109], ["In", 0.9966, 0.7689, 0.0018], ["In", 0.2896, 0.4834, 0.0182], ["In", 0.5005, 0.2635, 0.0042], ["In", 0.6811, 0.0203, 0.986], ["In", 0.5258, 0.7711, 0.0092], ["In", 0.7123, 0.5425, 0.9892], ["N", 0.6954, 0.0837, 0.8874], ["N", 0.2839, 0.0861, 0.6032], ["Si", 0.0889, 0.3141, 0.916], ["N", 0.4194, 0.2312, 0.5097], ["N", 0.9833, 0.1582, 0.6153], ["Si", 0.8526, 0.1516, 0.7756], ["N", 0.2564, 0.1356, 0.8835], ["Si", 0.9223, 0.4255, 0.6108], ["Si", 0.0148, 0.9129, 0.8569], ["N", 0.991, 0.0475, 0.8439], ["N", 0.0781, 0.7309, 0.5982], ["Si", 0.4637, 0.3832, 0.6179], ["Si", 0.0821, 0.4775, 0.6756], ["N", 0.1483, 0.8991, 0.8737], ["N", 0.7265, 0.3324, 0.9088], ["N", 0.754, 0.166, 0.5964], ["Si", 0.0565, 0.252, 0.6463], ["Si", 0.3741, 0.0215, 0.5728], ["N", 0.8975, 0.2071, 0.8975], ["N", 0.6195, 0.9291, 0.8487], ["N", 0.5578, 0.8385, 0.6906], ["Si", 0.9728, 0.6562, 0.5748], ["N", 0.1976, 0.274, 0.6381], ["Si", 0.966, 0.1836, 0.855], ["Si", 0.8726, 0.34, 0.8965], ["Si", 0.4488, 0.9326, 0.6979], ["N", 0.9724, 0.7651, 0.741], ["N", 0.48, 0.9965, 0.9138], ["N", 0.6194, 0.1597, 0.8157], ["N", 0.3323, 0.796, 0.9092], ["N", 0.4931, 0.6298, 0.6703], ["N", 0.7459, 0.287, 0.6721], ["Si", 0.4457, 0.7952, 0.5842], ["Si", 0.3584, 0.3886, 0.8094], ["N", 0.5442, 0.0273, 0.4906], ["N", 0.5005, 0.07, 0.5628], ["N", 0.3556, 0.5586, 0.8905], ["Si", 0.9388, 0.9936, 0.7995], ["N", 0.3369, 0.8675, 0.4671], ["N", 0.3071, 0.5148, 0.7933], ["Si", 0.9575, 0.835, 0.5251], ["N", 0.5697, 0.4235, 0.6485], ["Si", 0.2911, 0.161, 0.5162], ["N", 0.9195, 0.8377, 0.8827], ["N", 0.9662, 0.5176, 0.5746], ["N", 0.7437, 0.6947, 0.8332], ["Si", 0.2644, 0.1676, 0.7689], ["N", 0.6509, 0.5608, 0.5605], ["N", 0.8638, 0.1198, 0.5361], ["Si", 0.0139, 0.5216, 0.7626], ["N", 0.7267, 0.7064, 0.9036], ["Si", 0.2601, 0.7365, 0.6881], ["N", 0.0056, 0.6999, 0.5261], ["N", 0.2384, 0.9307, 0.8474], ["Si", 0.3414, 0.5485, 0.7454], ["N", 0.8921, 0.4318, 0.856], ["Si", 0.7093, 0.4157, 0.661], ["Si", 0.239, 0.1051, 0.9311], ["Si", 0.1928, 0.5937, 0.82], ["N", 0.5647, 0.2754, 0.7419], ["Si", 0.3908, 0.6004, 0.6361], ["N", 0.0234, 0.558, 0.7126], ["Si", 0.6573, 0.2065, 0.9085], ["Si", 0.2072, 0.242, 0.8524], ["Si", 0.2926, 0.9776, 0.6353], ["Si", 0.6118, 0.4506, 0.821], ["N", 0.9175, 0.3259, 0.5738], ["Si", 0.6213, 0.8743, 0.7354], ["N", 0.4452, 0.6478, 0.5908], ["Si", 0.4331, 0.0052, 0.7815], ["N", 0.9622, 0.0747, 0.7584], ["N", 0.6263, 0.5167, 0.8688], ["N", 0.0947, 0.7781, 0.9412], ["Si", 0.2801, 0.8316, 0.8134], ["N", 0.3315, 0.2999, 0.7681], ["N", 0.8719, 0.4774, 0.7713], ["Si", 0.2937, 0.561, 0.5171], ["N", 0.1226, 0.7734, 0.686], ["N", 0.4186, 0.8791, 0.9837], ["N", 0.3553, 0.1721, 0.9494], ["Si", 0.0158, 0.6931, 0.6989], ["Si", 0.5043, 0.2095, 0.8385], ["Si", 0.7349, 0.7729, 0.9483], ["N", 0.4965, 0.3576, 0.8198], ["Si", 0.716, 0.1703, 0.644], ["Si", 0.1609, 0.3422, 0.7441], ["Si", 0.6194, 0.9653, 0.8992], ["N", 0.5943, 0.1647, 0.9561], ["Si", 0.2825, 0.2204, 0.6034], ["N", 0.3971, 0.0369, 0.6674], ["Si", 0.7224, 0.5435, 0.5158], ["Si", 0.6753, 0.8932, 0.5986], ["N", 0.9925, 0.8671, 0.8088], ["N", 0.2515, 0.9683, 0.9433], ["N", 0.6789, 0.9021, 0.9394], ["N", 0.7702, 0.8761, 0.6334], ["N", 0.2881, 0.3552, 0.8507], ["N", 0.2002, 0.6352, 0.4863], ["N", 0.6548, 0.1994, 0.5218], ["Si", 0.39, 0.9034, 0.9358], ["N", 0.8418, 0.6835, 0.5922], ["Si", 0.8134, 0.9436, 0.6758], ["Si", 0.2849, 0.2975, 0.9544], ["N", 0.2856, 0.4223, 0.5084], ["Si", 0.5476, 0.9569, 0.5333], ["N", 0.0809, 0.2636, 0.8688], ["Si", 0.7294, 0.1099, 0.5505], ["Si", 0.4512, 0.1706, 0.6612], ["N", 0.3223, 0.8639, 0.7018], ["Si", 0.4366, 0.3249, 0.7326], ["N", 0.9027, 0.2438, 0.8105], ["N", 0.4461, 0.4675, 0.727], ["Si", 0.5436, 0.5087, 0.6906], ["Si", 0.2371, 0.9301, 0.7364], ["N", 0.1917, 0.4076, 0.7007], ["N", 0.1212, 0.5518, 0.6393], ["N", 0.7627, 0.8828, 0.7194], ["Si", 0.9979, 0.5099, 0.8791], ["N", 0.659, 0.7011, 0.9822], ["Si", 0.1532, 0.6999, 0.5296], ["N", 0.2083, 0.8278, 0.5411], ["N", 0.2612, 0.2675, 0.5557], ["N", 0.6103, 0.8, 0.7799], ["N", 0.6933, 0.6658, 0.6426], ["N", 0.7999, 0.0796, 0.6683], ["N", 0.2112, 0.1539, 0.8142], ["N", 0.7123, 0.36, 0.8083], ["N", 0.9851, 0.4107, 0.9213], ["Si", 0.1969, 0.8453, 0.9175], ["N", 0.1937, 0.8385, 0.7728], ["Si", 0.6554, 0.2548, 0.7813], ["N", 0.3649, 0.9011, 0.6013], ["N", 0.7494, 0.2019, 0.7483], ["Si", 0.3787, 0.3469, 0.536], ["N", 0.6376, 0.551, 0.7856], ["Si", 0.8926, 0.1911, 0.5785], ["N", 0.7659, 0.6683, 0.7467], ["Si", 0.172, 0.3361, 0.5136], ["N", 0.3051, 0.0272, 0.5274], ["N", 0.5211, 0.2212, 0.8892], ["N", 0.0804, 0.635, 0.7915], ["Si", 0.9386, 0.0883, 0.6566], ["N", 0.3578, 0.4593, 0.6399], ["N", 0.8018, 0.0366, 0.8035], ["Si", 0.5023, 0.5586, 0.5565], ["N", 0.4345, 0.5826, 0.5133], ["Si", 0.9705, 0.7539, 0.9204], ["N", 0.3627, 0.3613, 0.9875], ["N", 0.004, 0.9161, 0.56], ["Si", 0.0862, 0.9058, 0.6727], ["Si", 0.5371, 0.8343, 0.8237], ["Si", 0.7473, 0.5278, 0.7494], ["Si", 0.0658, 0.1083, 0.7255], ["Si", 0.369, 0.6872, 0.875], ["N", 0.5217, 0.979, 0.742], ["N", 0.1479, 0.2105, 0.9532], ["Si", 0.2839, 0.3572, 0.6667], ["Si", 0.6626, 0.2269, 0.7086], ["Si", 0.2578, 0.4668, 0.884], ["N", 0.6814, 0.4857, 0.7061], ["N", 0.591, 0.155, 0.6703], ["Si", 0.5774, 0.7368, 0.655], ["N", 0.8185, 0.4469, 0.5107], ["N", 0.0144, 0.1722, 0.6859], ["N", 0.6806, 0.9629, 0.5563], ["Si", 0.6761, 0.4623, 0.9113], ["N", 0.4199, 0.0977, 0.8233], ["N", 0.8757, 0.7687, 0.9581], ["N", 0.2736, 0.7068, 0.8356], ["N", 0.1589, 0.9269, 0.6297], ["N", 0.2881, 0.6928, 0.64], ["N", 0.9423, 0.6364, 0.8898], ["Si", 0.9385, 0.4217, 0.5372], ["N", 0.6756, 0.6264, 0.4815], ["Si", 0.3167, 0.8883, 0.5147], ["N", 0.4565, 0.849, 0.537], ["Si", 0.6939, 0.0507, 0.8357], ["N", 0.867, 0.8676, 0.4907], ["Si", 0.2859, 0.0628, 0.8424], ["N", 0.2863, 0.6483, 0.7238], ["N", 0.5668, 0.8172, 0.61], ["N", 0.4194, 0.2484, 0.6178], ["N", 0.4128, 0.8807, 0.8057], ["N", 0.2144, 0.383, 0.923], ["Si", 0.638, 0.6625, 0.8681], ["N", 0.313, 0.0379, 0.7576], ["N", 0.7918, 0.4715, 0.625], ["N", 0.9542, 0.9507, 0.6686], ["N", 0.2209, 0.6053, 0.56], ["N", 0.0851, 0.4095, 0.7749], ["N", 0.1596, 0.2033, 0.7399], ["Si", 0.1811, 0.6382, 0.6101], ["Si", 0.8125, 0.7408, 0.637], ["N", 0.4643, 0.42, 0.5678], ["Si", 0.4746, 0.1342, 0.926], ["N", 0.189, 0.2138, 0.4883], ["Si", 0.6875, 0.6854, 0.7874], ["Si", 0.5274, 0.1455, 0.5179], ["Si", 0.0615, 0.7755, 0.7787], ["N", 0.1376, 0.5231, 0.8621], ["N", 0.8905, 0.7251, 0.6772], ["N", 0.1333, 0.9894, 0.7113], ["N", 0.3836, 0.27, 0.6908], ["N", 0.5123, 0.7242, 0.8571], ["Si", 0.1152, 0.8649, 0.5833], ["N", 0.9965, 0.3794, 0.6512], ["Si", 0.8374, 0.7209, 0.8698], ["Si", 0.8418, 0.7645, 0.7242], ["N", 0.0519, 0.402, 0.5087], ["Si", 0.7346, 0.586, 0.6021], ["Si", 0.8551, 0.3801, 0.8099]]}, "structure_after_r2scan": {"lattice_angstrom": [[12.219, 0.0, 0.0], [0.0, 12.219, 0.0], [0.0, 0.0, 33.78]], "sites_fractional": [["In", 0.8945, 0.0281, 0.4823], ["In", 0.2342, 0.2351, 0.428], ["In", 0.0451, 0.5284, 0.4625], ["In", 0.2309, 0.7458, 0.4368], ["In", 0.456, 0.9501, 0.4402], ["In", 0.7269, 0.2844, 0.4736], ["In", 0.5086, 0.5642, 0.4559], ["In", 0.7642, 0.7445, 0.451], ["As", 0.1168, 0.392, 0.403], ["As", 0.3754, 0.1106, 0.3966], ["As", 0.0908, 0.888, 0.4097], ["As", 0.3763, 0.6285, 0.4003], ["As", 0.6085, 0.3879, 0.4166], ["As", 0.8519, 0.1489, 0.4192], ["As", 0.6294, 0.8635, 0.4058], ["As", 0.8956, 0.615, 0.4107], ["In", 0.9917, 0.2467, 0.3641], ["In", 0.2302, 0.981, 0.3609], ["In", 0.0001, 0.7503, 0.362], ["In", 0.2522, 0.4994, 0.3584], ["In", 0.5069, 0.2566, 0.3632], ["In", 0.7512, 0.0055, 0.3656], ["In", 0.5046, 0.7522, 0.3582], ["In", 0.7502, 0.4957, 0.3673], ["As", 0.125, 0.125, 0.3165], ["As", 0.375, 0.375, 0.3165], ["As", 0.125, 0.625, 0.3165], ["As", 0.375, 0.875, 0.3165], ["As", 0.625, 0.125, 0.3165], ["As", 0.875, 0.375, 0.3165], ["As", 0.625, 0.625, 0.3165], ["As", 0.875, 0.875, 0.3165], ["In", 0.0, 0.0, 0.2713], ["In", 0.25, 0.25, 0.2713], ["In", 0.0, 0.5, 0.2713], ["In", 0.25, 0.75, 0.2713], ["In", 0.5, 0.0, 0.2713], ["In", 0.75, 0.25, 0.2713], ["In", 0.5, 0.5, 0.2713], ["In", 0.75, 0.75, 0.2713], ["As", 0.125, 0.375, 0.2261], ["As", 0.375, 0.125, 0.2261], ["As", 0.125, 0.875, 0.2261], ["As", 0.375, 0.625, 0.2261], ["As", 0.625, 0.375, 0.2261], ["As", 0.875, 0.125, 0.2261], ["As", 0.625, 0.875, 0.2261], ["As", 0.875, 0.625, 0.2261], ["In", 0.0, 0.25, 0.1809], ["In", 0.25, 0.0, 0.1809], ["In", 0.0, 0.75, 0.1809], ["In", 0.25, 0.5, 0.1809], ["In", 0.5, 0.25, 0.1809], ["In", 0.75, 0.0, 0.1809], ["In", 0.5, 0.75, 0.1809], ["In", 0.75, 0.5, 0.1809], ["As", 0.125, 0.125, 0.1356], ["As", 0.375, 0.375, 0.1356], ["As", 0.125, 0.625, 0.1356], ["As", 0.375, 0.875, 0.1356], ["As", 0.625, 0.125, 0.1356], ["As", 0.875, 0.375, 0.1356], ["As", 0.625, 0.625, 0.1356], ["As", 0.875, 0.875, 0.1356], ["In", 0.9921, 0.0086, 0.0895], ["In", 0.2476, 0.2514, 0.091], ["In", 0.9918, 0.5051, 0.0905], ["In", 0.2431, 0.7538, 0.0922], ["In", 0.4995, 0.0021, 0.0934], ["In", 0.7602, 0.2447, 0.0863], ["In", 0.5082, 0.4933, 0.0906], ["In", 0.7607, 0.7423, 0.0879], ["As", 0.1185, 0.3781, 0.0454], ["As", 0.3783, 0.1259, 0.0477], ["As", 0.1198, 0.8763, 0.045], ["As", 0.3806, 0.6333, 0.0495], ["As", 0.6347, 0.383, 0.0397], ["As", 0.863, 0.1051, 0.0357], ["As", 0.6407, 0.8992, 0.0504], ["As", 0.8727, 0.6125, 0.0391], ["In", 0.0265, 0.2157, 0.0052], ["In", 0.289, 0.9622, 0.0091], ["In", 0.9855, 0.7642, 0.9984], ["In", 0.2817, 0.4818, 0.0122], ["In", 0.4944, 0.2597, 0.001], ["In", 0.5981, 0.9872, 0.9805], ["In", 0.5143, 0.7576, 0.0099], ["In", 0.7046, 0.5358, 0.9857], ["N", 0.6777, 0.0729, 0.8831], ["N", 0.2697, 0.0762, 0.6006], ["Si", 0.0738, 0.303, 0.9146], ["N", 0.4053, 0.2234, 0.506], ["N", 0.9679, 0.1489, 0.6125], ["Si", 0.8379, 0.1421, 0.7727], ["N", 0.2386, 0.1232, 0.8813], ["Si", 0.9084, 0.4166, 0.6081], ["Si", 0.0004, 0.9023, 0.8543], ["N", 0.9757, 0.0368, 0.8411], ["N", 0.0683, 0.722, 0.5911], ["Si", 0.4495, 0.3737, 0.6156], ["Si", 0.0648, 0.4686, 0.6735], ["N", 0.1346, 0.8877, 0.8714], ["N", 0.7093, 0.3213, 0.9064], ["N", 0.7381, 0.1588, 0.5936], ["Si", 0.0416, 0.2424, 0.6437], ["Si", 0.3616, 0.0137, 0.5706], ["N", 0.8769, 0.195, 0.8935], ["N", 0.6031, 0.9192, 0.8437], ["N", 0.5431, 0.8302, 0.6875], ["Si", 0.9577, 0.6457, 0.5716], ["N", 0.1825, 0.2651, 0.6348], ["Si", 0.9498, 0.1729, 0.8524], ["Si", 0.856, 0.328, 0.8944], ["Si", 0.434, 0.9239, 0.6955], ["N", 0.9591, 0.755, 0.7379], ["N", 0.4628, 0.9905, 0.9082], ["N", 0.603, 0.1488, 0.8118], ["N", 0.3199, 0.7853, 0.9086], ["N", 0.4796, 0.62, 0.6675], ["N", 0.7315, 0.2774, 0.6693], ["Si", 0.4327, 0.7864, 0.5816], ["Si", 0.3425, 0.3791, 0.8074], ["N", 0.5326, 0.0199, 0.4882], ["N", 0.4873, 0.0633, 0.5598], ["N", 0.3397, 0.5479, 0.8876], ["Si", 0.9236, 0.9833, 0.7967], ["N", 0.3265, 0.8611, 0.4643], ["N", 0.2927, 0.5059, 0.7912], ["Si", 0.9453, 0.8229, 0.5206], ["N", 0.556, 0.4152, 0.6457], ["Si", 0.2772, 0.1522, 0.5136], ["N", 0.9057, 0.8246, 0.8792], ["N", 0.9513, 0.5076, 0.571], ["N", 0.7286, 0.6849, 0.8306], ["Si", 0.249, 0.1576, 0.7665], ["N", 0.638, 0.5517, 0.5571], ["N", 0.8484, 0.1143, 0.5332], ["Si", 0.9998, 0.5108, 0.7607], ["N", 0.7124, 0.6925, 0.9012], ["Si", 0.2448, 0.727, 0.6857], ["N", 0.9905, 0.6876, 0.522], ["N", 0.224, 0.92, 0.8446], ["Si", 0.3288, 0.5418, 0.744], ["N", 0.8769, 0.4201, 0.8539], ["Si", 0.6957, 0.4062, 0.6586], ["Si", 0.2237, 0.0951, 0.9292], ["Si", 0.1775, 0.5833, 0.8182], ["N", 0.5493, 0.2665, 0.739], ["Si", 0.377, 0.591, 0.6337], ["N", 0.0072, 0.5473, 0.7107], ["Si", 0.6419, 0.1947, 0.9056], ["Si", 0.191, 0.2308, 0.8505], ["Si", 0.2788, 0.9674, 0.633], ["Si", 0.5968, 0.4401, 0.8184], ["N", 0.9027, 0.317, 0.5709], ["Si", 0.6063, 0.8634, 0.7327], ["N", 0.432, 0.6387, 0.5881], ["Si", 0.4172, 0.9944, 0.7792], ["N", 0.9466, 0.0638, 0.7551], ["N", 0.6116, 0.5061, 0.866], ["N", 0.0802, 0.7689, 0.9389], ["Si", 0.2648, 0.8208, 0.8107], ["N", 0.3132, 0.2931, 0.765], ["N", 0.8578, 0.4661, 0.7691], ["Si", 0.2804, 0.5512, 0.5157], ["N", 0.1076, 0.7638, 0.6824], ["N", 0.4303, 0.8911, 0.9803], ["N", 0.3391, 0.1623, 0.9467], ["Si", 0.0018, 0.6814, 0.6958], ["Si", 0.4887, 0.1992, 0.835], ["Si", 0.7191, 0.7632, 0.9451], ["N", 0.4812, 0.3474, 0.8159], ["Si", 0.7014, 0.1607, 0.6416], ["Si", 0.15, 0.3331, 0.7414], ["Si", 0.602, 0.9547, 0.8939], ["N", 0.5727, 0.1534, 0.9525], ["Si", 0.2684, 0.2104, 0.6012], ["N", 0.3834, 0.0277, 0.6646], ["Si", 0.7105, 0.5349, 0.5128], ["Si", 0.6612, 0.8849, 0.5965], ["N", 0.9792, 0.8576, 0.8058], ["N", 0.2406, 0.9571, 0.9415], ["N", 0.6541, 0.8863, 0.9337], ["N", 0.7562, 0.8652, 0.6308], ["N", 0.2721, 0.3442, 0.8484], ["N", 0.1879, 0.6283, 0.4854], ["N", 0.6408, 0.1919, 0.5186], ["Si", 0.3789, 0.8972, 0.9324], ["N", 0.8281, 0.6742, 0.5892], ["Si", 0.8001, 0.9326, 0.6732], ["Si", 0.27, 0.2877, 0.9528], ["N", 0.2707, 0.4134, 0.5059], ["Si", 0.5354, 0.95, 0.5312], ["N", 0.0652, 0.2516, 0.8674], ["Si", 0.714, 0.1019, 0.5481], ["Si", 0.4365, 0.1616, 0.659], ["N", 0.3064, 0.8555, 0.6981], ["Si", 0.421, 0.3169, 0.7303], ["N", 0.8881, 0.2336, 0.8077], ["N", 0.4307, 0.4589, 0.7242], ["Si", 0.5297, 0.4997, 0.6883], ["Si", 0.2217, 0.9206, 0.7338], ["N", 0.1757, 0.398, 0.6972], ["N", 0.0921, 0.5531, 0.6379], ["N", 0.7476, 0.8714, 0.7164], ["Si", 0.9822, 0.4975, 0.8774], ["N", 0.6456, 0.6931, 0.98], ["Si", 0.1401, 0.6913, 0.5303], ["N", 0.1979, 0.8198, 0.5381], ["N", 0.2474, 0.2567, 0.5527], ["N", 0.594, 0.7871, 0.7764], ["N", 0.6784, 0.6561, 0.639], ["N", 0.7853, 0.0682, 0.6645], ["N", 0.1973, 0.1445, 0.8118], ["N", 0.6974, 0.3498, 0.8058], ["N", 0.9682, 0.3975, 0.9192], ["Si", 0.1837, 0.8358, 0.9156], ["N", 0.1791, 0.8276, 0.7697], ["Si", 0.6401, 0.2459, 0.7786], ["N", 0.3519, 0.8924, 0.5985], ["N", 0.7348, 0.1941, 0.7453], ["Si", 0.3649, 0.3378, 0.5334], ["N", 0.6238, 0.5402, 0.7828], ["Si", 0.8767, 0.1831, 0.5764], ["N", 0.7518, 0.657, 0.7438], ["Si", 0.1579, 0.3262, 0.5116], ["N", 0.2931, 0.0192, 0.5248], ["N", 0.5056, 0.2135, 0.8852], ["N", 0.0668, 0.6246, 0.7889], ["Si", 0.924, 0.0784, 0.6539], ["N", 0.3425, 0.45, 0.6366], ["N", 0.7865, 0.0265, 0.7997], ["Si", 0.489, 0.5488, 0.5543], ["N", 0.4215, 0.5725, 0.5108], ["Si", 0.9564, 0.7427, 0.9175], ["N", 0.3541, 0.3542, 0.9834], ["N", 0.9946, 0.9085, 0.5533], ["Si", 0.0722, 0.8964, 0.67], ["Si", 0.5214, 0.8219, 0.8202], ["Si", 0.7339, 0.5163, 0.7473], ["Si", 0.0512, 0.099, 0.723], ["Si", 0.3546, 0.6766, 0.8728], ["N", 0.5065, 0.9683, 0.7394], ["N", 0.1335, 0.2001, 0.9516], ["Si", 0.269, 0.3479, 0.664], ["Si", 0.6473, 0.2189, 0.706], ["Si", 0.2418, 0.4554, 0.8819], ["N", 0.6676, 0.476, 0.7034], ["N", 0.5762, 0.1469, 0.6674], ["Si", 0.5634, 0.7274, 0.6525], ["N", 0.806, 0.4372, 0.5065], ["N", 0.9998, 0.1622, 0.683], ["N", 0.6676, 0.9543, 0.5538], ["Si", 0.6601, 0.4517, 0.9091], ["N", 0.4041, 0.0873, 0.8203], ["N", 0.8608, 0.7589, 0.955], ["N", 0.2588, 0.6967, 0.8335], ["N", 0.1443, 0.9175, 0.6262], ["N", 0.2734, 0.6819, 0.6376], ["N", 0.9285, 0.6249, 0.8873], ["Si", 0.9241, 0.4113, 0.5344], ["N", 0.6658, 0.6163, 0.4775], ["Si", 0.3066, 0.8804, 0.5122], ["N", 0.4445, 0.8418, 0.5343], ["Si", 0.678, 0.0409, 0.8317], ["N", 0.8587, 0.8588, 0.4854], ["Si", 0.2705, 0.0523, 0.8402], ["N", 0.2726, 0.6382, 0.7209], ["N", 0.5527, 0.8088, 0.6075], ["N", 0.4048, 0.2388, 0.6151], ["N", 0.3972, 0.8686, 0.8022], ["N", 0.1993, 0.3722, 0.9211], ["Si", 0.6231, 0.6514, 0.8654], ["N", 0.2982, 0.0281, 0.7547], ["N", 0.7778, 0.4614, 0.622], ["N", 0.9405, 0.9409, 0.6649], ["N", 0.2086, 0.593, 0.5586], ["N", 0.0729, 0.3997, 0.7719], ["N", 0.1458, 0.1938, 0.7368], ["Si", 0.1657, 0.6287, 0.6088], ["Si", 0.7979, 0.7303, 0.6345], ["N", 0.4506, 0.4102, 0.5652], ["Si", 0.4561, 0.1285, 0.9215], ["N", 0.1751, 0.2049, 0.4853], ["Si", 0.6732, 0.6745, 0.7846], ["Si", 0.5133, 0.1386, 0.5152], ["Si", 0.047, 0.7645, 0.7762], ["N", 0.1216, 0.5118, 0.86], ["N", 0.876, 0.7149, 0.6744], ["N", 0.1192, 0.9807, 0.7082], ["N", 0.3691, 0.262, 0.688], ["N", 0.4969, 0.713, 0.854], ["Si", 0.1034, 0.8593, 0.5793], ["N", 0.9831, 0.3699, 0.6479], ["Si", 0.8225, 0.7082, 0.8675], ["Si", 0.8281, 0.7537, 0.7219], ["N", 0.0372, 0.3913, 0.5054], ["Si", 0.7208, 0.5757, 0.5994], ["Si", 0.8401, 0.3692, 0.8077]]}, "definitions": "The barrier for holes is the channel's valence edge less the insulator's, and that for electrons is the insulator's conduction edge less the channel's. By our own rule, the glass's valence edge passes over one filled level for every 20 anions, which in oxides usually puts it 0.2 to 0.7 eV under the highest, and with nitrogen can put it further. Its conduction edge passes over up to as many empty levels that are spread over fewer than ten atoms.", "run_times": ["r²SCAN and HSE06 on the channel's crystal in our DFT code (8 atoms): 52 s on 16 vCPUs (AMD EPYC).", "melt, quench and vibrations of the glass with PET-MAD, 6 runs (133 atoms): 1,193 to 2,616 s each on 4 vCPUs (AMD EPYC, Intel Xeon).", "r²SCAN relaxation of the glass in our DFT code, 4 runs (133 atoms): 79 to 290 s each on 16 vCPUs (AMD EPYC, Intel Xeon).", "levels of the glass in our DFT code, once with HSE06 and twice with dielectric-dependent PBE0, 4 runs (133 atoms): 159 to 554 s each on 16 vCPUs (AMD EPYC).", "r²SCAN relaxation of the glass in our DFT code, with no result, 2 runs: 426 to 489 s each on 16 vCPUs (AMD EPYC, Intel Xeon).", "melt and quench of the insulator on the channel with PET-MAD, 10 runs (299 atoms): 813 to 1,585 s each on 16 vCPUs (Intel Xeon).", "r²SCAN relaxation of the stack in our DFT code, 10 runs (299 atoms): 333 to 717 s each on 16 vCPUs (AMD EPYC, Intel Xeon)."]}